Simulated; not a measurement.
{"step": "RuCl4* → RuCl3* + Cl*", "face": "RuAl(100)", "about": "Part of a network of reactions for the thermal atomic layer deposition of RuAl on itself. The slab was cut from the crystal at rev-vdW-DF2's lattice (a = 2.993 Å), and is 8.8 Å thick, with its lowest 57% of atoms held and Al outermost. In rev-vdW-DF2 it had the lowest surface energy of 8 endings of 5 low-index faces that aren't polar, each in its smallest cell, at chemical potentials midway between those of the film's equilibria with its two neighbouring solids. In rev-vdW-DF2's tests of this slab with Cl, CO and an adatom, a finer k-mesh than the energies' moved an energy of adsorption by up to 0.02 eV (0.9%), a wider cell (where the site was the same) by 0.02 eV (0.9%), and more held layers by 0.02 eV (1.2%), where the percentages are of those energies' mean size.", "method": "Plane-wave PAW DFT in our DFT code. rev-vdW-DF2 made the structures and vibrations, from starts that learned potentials proposed, and r²SCAN+rVV10, optB88-vdW and RPBE are single points on those structures. optB88-vdW is close kin to rev-vdW-DF2, so their agreement shows little, and RPBE has no dispersion, so it binds large fragments too weakly. A star marks what is adsorbed. Each fragment is alone in its cell on a clean face, where a film that grows is crowded and rough. Energies are electronic, with no zero-point energy unless they say so. The slab is Al48Ru36, with its lowest 48 atoms held, in a cell of 1.07 nm² by 25 Å, with a dipole correction. Its k-mesh is 2×2 shifted for structures and 3×3 for energies, which are extrapolated from a Gaussian smearing of 0.2 eV. Each energy had a search for lower electronic states. rev-vdW-DF2's also tested for a magnet, and the other methods have spin only where it found one. Wavenumbers are with the slab held still, so by the reduced mass the stretch of a bond to one of its atoms is too low, by up to about half where that atom is much the lighter. Reactants and products are each at their lowest found, and apart, from runs that aren't among those timed here. For a metal complex that any cycle doses, a whole silane, H2, O2, O3 and N2O, that is only among the forms in which it lands from the gas. Free molecules and solids were relaxed in rev-vdW-DF2 too, in cells and meshes of their own, and each method has one cutoff for them and the slab. Atoms count as bonded within 1.22 times the sum of their covalent radii plus 0.1 Å, and hollows of different stacking aren't told apart.", "search": "The learned potential PET-MAD began 18 scans and 40 guesses with the bonds half made, and refined the lowest, which it also tried at 24 other places. Another learned potential climbed from 32 copies of the lowest tops. DFT tried 4 of the lowest paths, and a lower one may exist. Moves between sites and conformers are taken to be faster than the step. One calculator jumped between all these structures, which is the likely cause of any warning on its trajectory's energy.", "known_errors": ["Against 15 barriers of small molecules on Ru, Rh, Ir and NiAl, derived from measurements (three are those of functionals that match molecular beams, one of them RPBE), the mean absolute error was 0.41 eV (46% of the mean size) in rev-vdW-DF2, 0.50 (55%) in r²SCAN+rVV10, 0.35 (39%) in optB88-vdW and 0.16 (18%) in RPBE. On average rev-vdW-DF2 put the 7 from the gas 0.56 eV (77%) too low, the 5 splittings on the surface 0.29 eV (31%) too low and the 3 recombinations 0.28 eV (22%) too high. In rev-vdW-DF2, 29 differences between them of over 0.2 eV (0.87 on average) were 58% off, and 86% had the right sign. So rev-vdW-DF2 missed our pass mark (0.2 eV and 25%, with differences under 50% off and 85% right in sign). RPBE met it. Trends between faces are barely tested. No measured case had a halogen, a precursor or a large ligand, or was on Mo or a silicide.", "In all 26 whole reactions that were checked against tabulated enthalpies (of metal halides, carbonyls and RuO₄), all four methods put the way from the gaseous precursor to the film too far uphill, by a mean 1.6 to 1.9 eV a molecule (47% to 57% of the mean size). Their spread doesn't show this error, and how it's shared among the steps is unknown.", "A random 162 steps were searched again on PET-MAD alone, about three times as hard and from another seed. In rev-vdW-DF2 its top was over 0.1 eV lower (about 14% of a typical barrier) in 24, and that much higher in 11. Only 10 of the lower ones were converged saddles that lead to the products, and those were at most 0.5 eV lower.", "As a test of the program alone, VASP made r²SCAN+rVV10 single points on the same structures for 1099 steps of smaller fragments without spin. Its barriers differed from our DFT code's by a mean 0.004 eV (0.6% of their mean size), and by at most 0.03."], "outcome": "The top is a saddle that was converged on DFT's forces, with a negative curvature along its mode. DFT relaxations from its two sides gave the structures before and after it. Those could stop at 0.05 eV/Å, so either may be a shelf and no true minimum.", "top_above_the_reactants_eV": {"rev-vdW-DF2": 0.53, "r²SCAN+rVV10": 0.57, "optB88-vdW": 0.47, "RPBE": 0.47, "range": "0.10 eV, 20% of their mean size (0.10 eV without RPBE)"}, "top_above_the_free_molecule_eV": {"rev-vdW-DF2": -6.31, "r²SCAN+rVV10": -6.47, "optB88-vdW": -6.47, "RPBE": -5.03, "range": "1.44 eV, 24% of their mean size (0.16 eV without RPBE)", "signs": "agree"}, "reaction_energy_eV": {"rev-vdW-DF2": -0.22, "r²SCAN+rVV10": 0.02, "optB88-vdW": -0.29, "RPBE": -0.48, "range": "0.50 eV, 198% of their mean size (0.31 eV without RPBE)", "signs": "too near zero to tell"}, "rates": {"about": "By transition-state theory, at kT/h over the highest in free energy of the top and the two sides, with no tunnelling, diffusion or count of equivalent paths. Where two fragments meet, a constant is per site, and is to be multiplied by both coverages. The adsorbate's atoms vibrate harmonically on a rigid slab, with imaginary modes and those under 50 cm⁻¹ raised to that, which understates the entropy of what is loosely bound.", "°C": [200, 300, 400], "forward": {"rev-vdW-DF2_zero_point_change_to_the_top_eV": -0.03, "rev-vdW-DF2_prefactor_over_the_top_at_300_°C_per_s": "9.6e+12", "log10_rate_constant_per_s": {"rev-vdW-DF2": [7.6, 8.6, 9.2], "r²SCAN+rVV10": [7.1, 8.2, 8.9], "optB88-vdW": [8.2, 9.1, 9.7], "RPBE": [8.2, 9.0, 9.7], "range": [1.1, 0.9, 0.8], "range_without_RPBE": [1.1, 0.9, 0.8]}}, "backward": {"rev-vdW-DF2_zero_point_change_to_the_top_eV": 0.0, "rev-vdW-DF2_prefactor_over_the_top_at_300_°C_per_s": "5.0e+11", "log10_rate_constant_per_s": {"rev-vdW-DF2": [3.7, 5.1, 6.1], "r²SCAN+rVV10": [5.8, 6.8, 7.5], "optB88-vdW": [3.6, 5.0, 6.0], "RPBE": [1.5, 3.3, 4.5], "range": [4.3, 3.5, 3.0], "range_without_RPBE": [2.2, 1.8, 1.5]}}, "from_the_gas": {"about": "Of an ideal gas that is trapped at every collision, and then either leaves or takes this step, on 15 sites a nm².", "collisions_per_site_and_s_at_10_Pa": [5200.0, 4700.0, 4300.0], "log10_chance_per_collision": {"rev-vdW-DF2": [0.0, 0.0, 0.0], "r²SCAN+rVV10": [0.0, 0.0, 0.0], "optB88-vdW": [0.0, 0.0, 0.0], "RPBE": [0.0, 0.0, 0.0], "range": [0.0, 0.0, 0.0], "range_without_RPBE": [0.0, 0.0, 0.0]}}}, "in_rev-vdW-DF2": {"apart": {"RuCl4*": "Ru to 4 Al; Cl to 1 Al (×4)", "RuCl3*": "Ru to 4 Al and 1 Ru; Cl to 1 Al (×3)", "Cl*": "Cl to 1 Al"}, "along_the_path": {"before": {"eV_against_the_top_on_the_structures_mesh": -0.53, "parting_Ru1–Cl2_Å": 2.4, "bonded": "Ru to 4 Al; Cl to 1 Al (×4)"}, "top": {"eV_against_the_top_on_the_structures_mesh": 0.0, "parting_Ru1–Cl2_Å": 3.03, "bonded": "Ru to 2 Al; Cl to 1 Al (×4)"}, "after": {"eV_against_the_top_on_the_structures_mesh": -0.47, "parting_Ru1–Cl2_Å": 4.69, "bonded": "Ru to 4 Al and 1 Ru; Cl to 1 Al (×4)"}}, "at_the_top": {"bonds_to_the_slab_Å": {"Ru1–Al(s)": [2.5, 2.53], "Cl2–Al(s)": [2.34], "Cl3–Al(s)": [2.29], "Cl4–Al(s)": [2.39], "Cl5–Al(s)": [2.26]}, "own_bonds_Å": {"Ru1–Cl3": 2.43, "Ru1–Cl4": 2.38, "Ru1–Cl5": 2.52}, "bader_charge_e": -3.07, "bader_charges_e": {"Ru1": -0.15, "Cl2": -0.79, "Cl3": -0.73, "Cl4": -0.68, "Cl5": -0.73}, "work_function_eV": {"clean": 3.36, "with_it": 4.69}, "moment_of_the_cell_μB": 0.63, "largest_move_of_a_slab_atom_Å": 0.2, "wavenumbers_cm-1": "127i 39 58 68 100 122 137 153 157 168 209 224 242 250 298", "structure_Å": "Ru1 0.00 0.00 1.95; Cl2 -3.00 0.31 2.29; Cl3 0.40 -2.36 2.34; Cl4 -0.17 2.32 2.40; Cl5 2.47 0.15 2.43; Al(s) 0.19 1.74 0.12; Al(s) -1.47 -0.78 0.07; Al(s) -3.87 0.82 0.18; Al(s) 1.00 -2.45 0.13; Al(s) 2.69 0.06 0.18"}}, "doubts": ["Some of these results are doubtful; see the notes after them."], "notes_on_the_results": {"doubts": ["RuCl3* is 0.34 eV higher in rev-vdW-DF2 in the lowest pose found with no bond past the usual limit.", "Each method takes the free molecule at its own lowest spin, with 0 unpaired electrons in rev-vdW-DF2, but 4 in r²SCAN+rVV10. On the surface they all began from rev-vdW-DF2's spin, so one that favours another may bind it too weakly, by up to several tenths of an eV."]}, "run_times": ["a search for a fragment's poses with the learned potential PET-MAD (89 atoms): 289 s on 16 vCPUs (AMD EPYC).", "a search for a step's saddles with the learned potential PET-MAD (89 atoms): 958 s on 16 vCPUs (AMD EPYC).", "rev-vdW-DF2 search for a saddle and its ends in our DFT code, with the learned potential PET-MAD choosing the steps, 2 runs (89 atoms): 898 to 2,413 s each on 16 vCPUs (AMD EPYC).", "rev-vdW-DF2 relaxation of a slab in our DFT code (84 atoms): 28 s on 16 vCPUs (AMD EPYC).", "rev-vdW-DF2 single point on a slab in our DFT code, with a search for lower electronic states, 3 runs (84 to 89 atoms): 19 to 337 s each on 16 vCPUs (AMD EPYC).", "r²SCAN+rVV10 single point on a slab in our DFT code, with a search for lower electronic states, 2 runs (84 to 89 atoms): 89 to 395 s each on 16 vCPUs (AMD EPYC).", "optB88-vdW single point on a slab in our DFT code, with a search for lower electronic states, 2 runs (84 to 89 atoms): 42 to 317 s each on 16 vCPUs (AMD EPYC).", "RPBE single point on a slab in our DFT code, with a search for lower electronic states, 2 runs (84 to 89 atoms): 21 to 207 s each on 16 vCPUs (AMD EPYC).", "searches for saddles and their ends with a learned potential, and not DFT (89 atoms): 16 s on one shared H100.", "rev-vdW-DF2 force constants of an adsorbate by finite differences in our DFT code (89 atoms): 782 s on 16 vCPUs (AMD EPYC)."]}